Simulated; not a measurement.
{"formula": "BaLaAu2Sb2", "space_group": "P6_3/mmc", "property": "plasma frequency and Fermi velocity", "method": {"name": "r²SCAN+rVV10", "program": "The DFT code and BoltzTraP2 26.3.1", "known_error": "In our tests on 28 metals, its plasma frequencies missed the measured ones by 13% in the median and were mostly too high, most of all in the magnets Fe and FeSn, at 1.7 and 2.6 times the measured."}, "notes": ["BoltzTraP2 interpolated the bands from 882 irreducible k-points. The sums over the Fermi surface are at 300 K, without spin–orbit coupling. The plasma frequency is Drude's, unscreened. All electrons are taken to have one mean free path λ, which isn't calculated. Correlations that make electrons heavier are left out."], "values": {"plasma_frequency_eV": 1.89, "rms_fermi_velocity_1e5_m_per_s": 3.17, "resistivity_times_mean_free_path_1e-16_ohm_m2": 46.8, "lowest_plasma_frequency_eV": 1.44, "highest_plasma_frequency_eV": 2.08, "resistivity_times_mean_free_path_along_best_axis_1e-16_ohm_m2": 39.6, "resistivity_times_mean_free_path_along_worst_axis_1e-16_ohm_m2": 73.4}, "structure": {"cell": {"a": 4.686, "c": 18.089}, "sites": [["Ba", "2a", 0, 0, 0], ["La", "2b", 0, 0, 0.25], ["Au", "4f", "1/3", "2/3", 0.1569], ["Sb", "4f", "1/3", "2/3", 0.6256]], "relaxed_in": "r²SCAN+rVV10", "starting_structure": "a calculated one, made by putting other elements into a structure from the Materials Project or the Crystallography Open Database and relaxing it with the learned potential PET-OMat"}, "ground_state": {"method": "r²SCAN+rVV10", "program": "dft", "energy_above_hull_meV_per_atom": 2, "magnetic_order": "none"}, "notes_on_the_results": {"notes": ["The plasma frequency is 2.08 eV in the ab plane and 1.44 along c, with a root mean square of 1.89. On their own k-mesh, these sums have 0.39 states per eV and atom at the Fermi level.", "The resistivity times λ is 39.6 × 10⁻¹⁶ Ω m² in the ab plane and 73.4 along c, with a harmonic mean of 46.8."]}, "run_times": {"this_property": ["r²SCAN+rVV10 single point with band energies, 9 runs (12 atoms, 243 k-points): from 9 s (bands at 28 k-points) to 46 s (bands at 882 k-points) on 16 vCPUs (AMD EPYC), summing to 3.9 min.", "BoltzTraP2, band interpolation and Boltzmann transport, 5 runs (12 atoms, 8 bands): from 2 s (132 irreducible k-points) to 11 s (882 irreducible k-points) on 4 vCPUs (AMD EPYC), summing to 23 s.", "Together these used 63 vCPU-minutes."]}}